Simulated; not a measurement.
{"formula": "K3P", "space_group": "P6_3/mmc", "property": "electronic permittivity and Born charges", "method": {"name": "HSE06 perturbation theory, with the ions held, on the structure from r²SCAN+rVV10", "program": "dft", "known_error": "In our tests of HSE06 on 19 crystals without moments, the electronic permittivity was typically 2% from the measured one, and at worst 35% too low."}, "notes": ["The indices and the reflectance, at normal incidence, hold well below the gap and above the vibrations, and the polarisability is by Clausius and Mossotti's relation. A single permittivity is a mean over directions, and the single index and the reflectance follow from the mean electronic permittivity. The principal indices are listed lowest first, and the birefringence is their spread.", "Tensors have x along a and y in the plane of a and b, and a Born tensor is that of the atom at its site's listed position, with a row for each direction of the field. An element's sites are numbered in the structure's order.", "The structure's stability wasn't tested in HSE06."], "caution": "Some of these results are doubtful; see the notes after them.", "structure": {"cell": {"a": 5.636, "c": 9.96}, "sites": [["K", "2b", 0, 0, 0.25], ["K", "4f", "1/3", "2/3", 0.5814], ["P", "2c", "1/3", "2/3", 0.25]], "relaxed_in": "r²SCAN+rVV10", "starting_structure": "a calculated one from the Materials Project"}, "values": {"electronic_permittivity": 5.57, "refractive_index": 2.36, "principal_refractive_indices": [2.31, 2.31, 2.456], "birefringence": 0.146, "reflectance_below_the_gap": 0.164, "electronic_polarisability_Å3_per_formula_unit": 19.7, "electronic_permittivity_tensor": [[5.34, 0, 0], [0, 5.34, 0], [0, 0, 6.03]], "born_charges_e": [{"site": "K1", "mean": 0.91, "tensor": [[0.93, 0, 0], [0, 0.93, 0], [0, 0, 0.88]]}, {"site": "K2", "mean": 0.88, "tensor": [[0.85, 0, 0], [0, 0.85, 0], [0, 0, 0.96]]}, {"site": "P", "mean": -2.67, "tensor": [[-2.62, 0, 0], [0, -2.62, 0], [0, 0, -2.79]]}]}, "ground_state": {"method": "r²SCAN+rVV10", "program": "dft", "energy_above_hull_meV_per_atom": 0, "magnetic_order": "none"}, "notes_on_the_results": {"notes": ["Where the gap without exact exchange is narrow or closed, as it is here, HSE06's electronic permittivity can be far off.", "The remaining notes are on the crystal's structure and ground state.", "At its size, the gap in r²SCAN+rVV10 is typically 20 to 40% too narrow, by our tests, and can be under half the real one."]}, "run_times": {"this_property": ["HSE06 single point (8 atoms, 48 k-points): 10 s on 16 vCPUs (AMD EPYC).", "HSE06 DFPT permittivity and Born charges with their ground state (8 atoms, 48 k-points, 600-point k-mesh for the field's response in a reduced basis, 1,568-point k-mesh for the sum of the electric susceptibility, 18-point k-mesh for the exact exchange in that response): 9.2 min on 32 vCPUs (AMD EPYC).", "Together these used 4.9 vCPU-hours."]}}